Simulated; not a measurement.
{"formula": "K3Cu3Th2S7", "space_group": "Cmcm", "property": "an insulator's band gap by Slater's half-occupation idea, a semilocal stand-in for GW", "method": {"name": "the DFT-1/2 method, starting from the crystal as relaxed in r²SCAN", "program": "VASP 6.6.1; Quantum ESPRESSO 7.5 for the free atoms' tabulated potentials", "run_in": "PBEsol-1/2", "in_general": "Ferreira, Marques and Teles's method (2008) adds to PBEsol the change in an atom's potential on losing half an electron, cut off to give the widest gap. It is self-consistent, without spin–orbit coupling. Against Tran and Blaha's measured gaps (2017), ours average 0.3 eV too wide for 32 semiconductors (at worst 1.0), and too narrow for five wide-gap oxides (0.5), seven wide-gap halides (1.0), and copper(I) oxide and halides (0.9). Quantum ESPRESSO's atomic code gives that change in the potential, and VASP the levels. Our own scripts trim the change, add it to the PAW data, choose the shells and radii, and find the band edges.", "caveats": ["The compounds of copper(I) that we compared with measurement have much Cu d at the top too. On average the gaps of three halides and an oxide came out 0.9 eV too narrow, and those of six chalcopyrites with S, Se or Te 0.3 eV.", "Its base functional and its rule for d shells were kept here partly because the alternatives overshot measured gaps further, and this crystal may have been among those compared.", "Its structure was published in Pbcn, which lies within 0.1 Å of Cmcm, the group used here."]}, "notes": ["In plain PBEsol, the valence top's projection on the atoms' orbitals is 65% Cu d and 30% S p. Half an electron was taken from each of Cu 3d and S 3p."], "structure": {"cell": {"a": 4.057, "b": 14.172, "c": 24.698}, "sites": [["K", "4c", 0, 0.0693, 0.25], ["K", "8f", 0, 0.454, 0.5618], ["Cu", "4c", 0, 0.3417, 0.25], ["Cu", "8f", 0, 0.2627, 0.0372], ["Th", "8f", 0, 0.1904, 0.6418], ["S", "4c", 0, 0.7496, 0.25], ["S", "8f", 0, 0.1427, 0.532], ["S", "8f", 0, 0.1819, 0.1196], ["S", "8f", 0, 0.4346, 0.1728]], "relaxed_in": "r²SCAN", "starting_structure": "a calculated one from the Materials Project"}, "values": {"band_gap_in_PBEsol-1/2_in_eV": 2.77, "excess_of_the_least_direct_gap_over_the_band_gap_in_PBEsol-1/2_in_eV": 0}, "notes_on_the_results": {"notes": ["Band gap in PBEsol-1/2, by VASP, on the structure that r²SCAN gave: 2.77 eV, direct, at the zone-boundary point k = (0, 1, 0). Here k is in the reciprocal axes of the conventional cell.", "The radii were scanned on a coarser k-mesh, where plain PBEsol gives a gap of 1.31 eV. Each shell was scanned with the other kept shells corrected. With Cu 3d's potential cut off at 2.17, 2.53 and 2.96 Å, the gap is 2.72, 2.77 and 2.72 eV, against 1.67 without it, so 2.54 Å was taken, at the peak of a curve through those. With S 3p's potential cut off at 1.55, 1.82 and 2.13 Å, the gap is 2.72, 2.77 and 2.72 eV, against 2.23 without it, so 1.82 Å was taken.", "With the correction, the projection is 73% Cu d and 25% S p at the valence top, and 34% Th f, 21% Th d and 11% S p at the conduction bottom. The compounds of copper(I) that we compared with measurement have much Cu d at the top too. On average the gaps of three halides and an oxide came out 0.9 eV too narrow, and those of six chalcopyrites with S, Se or Te 0.3 eV.", "Band gap in r²SCAN itself, by our DFT code in the ground state: 1.61 eV, direct, at the zone-boundary point k = (0, 1, 0)."]}, "run_times": {"this_calculation": ["VASP, PBEsol-1/2 ground state and band-edge search, with the coarser runs that choose the correction (30 atoms, 20 k-points): 65 min on 16 vCPUs (Intel Xeon)."]}}